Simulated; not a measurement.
{"formula": "CsAuI3", "space_group": "I4/mmm", "property": "relaxed structure and ground state", "method": {"name": "PBE0", "program": "dft", "in_general": "The crystal is relaxed with density functional theory in a plane-wave PAW code, using PBE0, a hybrid functional with a quarter of exact exchange, with spin. DFT starts from a learned potential's guess (PET-MAD or PET-OMat) where that lies near the starting structure, and from the starting structure too where the guess goes far. A few collinear magnetic orders are tried wherever a moment survives, and the relaxation keeps the starting symmetry unless such an order lowers it. All this is at 0 K, for perfectly ordered crystals, without zero-point energy, spin–orbit coupling, a Hubbard U or long-range dispersion forces. Here r²SCAN relaxes each crystal first and searches its magnetic orders. PBE0 then relaxes it again on a coarser k-mesh, and its energy is corrected to the usual mesh by the change that r²SCAN shows between the two. In HSE06, where we tested it, that leaves an error of about 2 meV per atom in an insulator, and up to 20 in a metal. Where both functionals give a crystal no moments and a gap of over 0.15 eV, and r²SCAN shows that the coarser mesh displaces its structure, that is corrected in the same way.", "caveats": ["Spin–orbit coupling, which is left out, may narrow this gap. In our tests on 207 iodides, pooled over methods from PBE and r²SCAN to hybrids and G₀W₀, it took 0.2 eV off the gap in the median, and up to 0.5."]}, "values": {"volume_Å3_per_atom": 44.74, "density_g_per_cm3": 5.27, "formation_energy_eV_per_atom": -0.814, "band_gap_eV": 2.03, "least_direct_gap_eV": 2.04, "magnetic_order": "none"}, "structure": {"cell": {"a": 8.471, "c": 12.471}, "sites": [["Cs", "4d", 0, 0.5, 0.25], ["Au", "2a", 0, 0, 0], ["Au", "2b", 0, 0, 0.5], ["I", "4e", 0, 0, 0.2077], ["I", "8h", 0.2785, 0.2785, 0]], "relaxed_in": "PBE0", "starting_structure": "a measured one from the Crystallography Open Database", "before_relaxation": {"space_group": "I4/mmm", "cell": {"a": 8.284, "c": 12.092}, "sites": [["Cs", "4d", 0, 0.5, 0.25], ["Au", "2a", 0, 0, 0], ["Au", "2b", 0, 0, 0.5], ["I", "4e", 0, 0, 0.2139], ["I", "8h", 0.2742, 0.2742, 0]]}}, "measured": ["Measured at 297 K: a = 8.284 Å and c = 12.092 Å (Matsushita et al., Acta Crystallographica C, 1997; COD 2006239). The relaxed volume is 7.8% larger. In the measured cell, the relaxed fractional coordinates put every atom within 0.08 Å of its measured place."], "notes_on_the_results": {"notes": ["Relaxed CsAuI₃: space group I4/mmm, 10 atoms in the primitive cell, 44.74 Å³ per atom, 5.27 g/cm³", "Neighbours: Cs has 12 I (4 at 4.27 and 8 at 4.34 Å) [CsI₁₂ cuboctahedron]. Au1 has 6 I (2 at 2.59 and 4 at 3.34 Å, the nearest two 180° apart). Au2 has 6 I (4 at 2.65 and 2 at 3.65 Å) [AuI₄ square]. I1 has 2 Au at 2.59 and 3.65 Å (180° apart) and 4 Cs at 4.27 Å. I2 has 2 Au at 2.65 and 3.34 Å (180° apart) and 4 Cs at 4.34 Å.", "Formation energy: −0.814 eV per atom, from bcc Cs (space group Im-3m), fcc Au (space group Fm-3m) and solid I₂ (space group Cmce).", "Magnetism: no moments.", "r²SCAN had relaxed the crystal to 42.80 Å³ per atom.", "Band gap (PBE0): 2.03 eV, indirect, from a point near k = (0.44, 0, 0) to a point near k = (0.49, 0, 0). At their nearest, the two edges' k-points lie 0.04 Å⁻¹ apart. The least direct gap is 2.04 eV, at the zone-boundary point k = (0.5, 0, 0.5). Spin–orbit coupling, which is left out, may narrow this gap. In our tests on 207 iodides, pooled over methods from PBE and r²SCAN to hybrids and G₀W₀, it took 0.2 eV off the gap in the median, and up to 0.5. On this structure r²SCAN's gap is 1.08 eV, from Γ to a point near k = (0.49, 0, 0), and its least direct gap is 1.12 eV. Here k is in the reciprocal axes of the conventional cell."]}, "run_times": {"this_calculation": ["r²SCAN single point, 3 runs (10 atoms): from 10 s (3×3×3 k-mesh, spin-polarised) to 27 s (128 k-points) on 4 vCPUs (Intel Xeon), summing to 51 s.", "r²SCAN relaxation, 2 runs (10 atoms): 12 s (3×3×3 k-mesh, 6 steps) and 18 s (5×5×5 k-mesh, 2 steps) on 4 vCPUs.", "PBE0 relaxation (10 atoms, 3×3×3 k-mesh, 6 steps): 93 s on 16 vCPUs (AMD EPYC).", "r²SCAN single point with band energies, 3 runs (10 atoms, 3×3×3 k-mesh): from 25 s (bands at 22 k-points) to 42 s (bands at 38 k-points) on 4 vCPUs (Intel Xeon), summing to 97 s.", "PBE0 single point with band energies (10 atoms, 75 k-points, bands at 4 k-points): 62 s on 16 vCPUs (AMD EPYC).", "Together these used 53 vCPU-minutes."]}}